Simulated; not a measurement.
{"formula": "MgFeGa4", "space_group": "Pmma", "property": "Bader charges", "method": {"name": "r²SCAN, with Bader's analysis of the density", "program": "our DFT code", "known_error": "In our tests on over 100 crystals, our DFT code's and VASP's mean charges of an element differed by 0.01 e in the median, and by about 0.3 e at most, in perchlorates, where our DFT code's match a calculation with all the electrons."}, "notes": ["Sites are numbered by element in the order of the structure's list, and are given only where an element's atoms differ by 0.05 e or more.", "A Bader charge is not an oxidation state: in a salt it's usually smaller, and in an alloy it also counts how the atoms share the space.", "Our own script averages the atoms' charges, and gives any maximum of the density on a bond between two like atoms of a non-metal or metalloid to those atoms.", "Electrons between the atoms, as in an electride, count as an atom's unless the density has a maximum there.", "The remaining notes are on the crystal's structure and ground state.", "r²SCAN puts the magnetic metals Cr, Fe and Co too low in energy beside many of their compounds, so one that has been made can seem unstable, most of all where that element is among its competing phases.", "r²SCAN can give a metal moments that are too large, or that the real one lacks, and can choose the wrong order."], "structure": {"cell": {"a": 8.108, "b": 3.459, "c": 6.846}, "sites": [["Mg", "2e", 0.25, 0, 0.4225], ["Fe", "2e", 0.25, 0, 0.8183], ["Ga", "2a", 0, 0, 0], ["Ga", "2f", 0.25, 0.5, 0.0864], ["Ga", "4j", 0.0565, 0.5, 0.6813]], "relaxed_in": "r²SCAN", "starting_structure": "a guess, made by putting other elements into a known structure and scaling its cell"}, "values": {"mean_charges_e": {"Mg": 1.57, "Fe": -0.49, "Ga": -0.27}, "charges_of_unlike_sites_e": {"Ga1": 0.04, "Ga2": -0.41, "Ga3": -0.35}, "mean_basin_volumes_Å3": {"Mg": 6.7, "Fe": 14.4, "Ga": 18.7}}, "ground_state": {"method": "r²SCAN", "program": "our DFT code", "energy_above_hull_meV_per_atom": 56, "magnetic_order": "antiferromagnetic"}, "run_times": {"this_property": ["Our DFT code, r²SCAN single point with Bader charges (12 atoms, 420 k-points, spin-polarised): 92 s on 16 vCPUs (AMD EPYC)."]}}